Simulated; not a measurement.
{"formula": "RbLi4Cu3F12", "space_group": "Im-3", "property": "Bader charges", "method": {"name": "r²SCAN, with Bader's analysis of the density", "program": "our DFT code", "known_error": "In our tests on over 100 crystals, our DFT code's and VASP's mean charges of an element differed by 0.01 e in the median, and by about 0.3 e at most, in perchlorates, where our DFT code's match a calculation with all the electrons."}, "notes": ["A Bader charge is not an oxidation state: in a salt it's usually smaller, and in an alloy it also counts how the atoms share the space.", "Our own script averages the atoms' charges, and gives any maximum of the density on a bond between two like atoms of a non-metal or metalloid to those atoms.", "Electrons between the atoms, as in an electride, count as an atom's unless the density has a maximum there.", "The remaining notes are on the crystal's structure and ground state.", "Without a U, r²SCAN can turn an insulating oxide or halide with moments into a metal.", "r²SCAN can give a metal moments that are too large, or that the real one lacks, and can choose the wrong order."], "caution": "The crystal's structure or ground state is in some doubt; see the notes after the results.", "structure": {"cell": {"a": 7.533}, "sites": [["Rb", "2a", 0, 0, 0], ["Li", "8c", 0.25, 0.25, 0.25], ["Cu", "6b", 0, 0.5, 0.5], ["F", "24g", 0, 0.1734, 0.3261]], "relaxed_in": "r²SCAN", "starting_structure": "a calculated one from the Alexandria database"}, "values": {"mean_charges_e": {"Rb": 0.9, "Li": 0.92, "Cu": 1.45, "F": -0.74}, "mean_basin_volumes_Å3": {"Rb": 19.4, "Li": 3.0, "Cu": 9.5, "F": 12.8}}, "ground_state": {"method": "r²SCAN", "program": "our DFT code", "energy_above_hull_meV_per_atom": 43, "magnetic_order": "ferromagnetic", "kind_of_order_is_decided_in_this_method": false}, "notes_on_the_results": {"notes": ["The remaining notes are on the crystal's structure and ground state.", "The magnetic order is undecided, since the lowest states are too close to rank with confidence.", "The ground state's Fermi level lies less than 0.1 eV above a gap of about 0.5 eV, with 2 electrons between them for every 20 atoms, and less than 0.1 eV below a gap of about 1.7 eV, with 1 hole between them for every 20 atoms. A functional without exact exchange, or a high symmetry, can spread out a carrier that the real crystal traps."]}, "run_times": {"this_property": ["Our DFT code, r²SCAN single point with Bader charges (20 atoms, 8×8×8 k-mesh, spin-polarised): 22 s on 16 vCPUs (Intel Xeon)."]}}